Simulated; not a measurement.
{"formula": "Mg3ZnSe4", "space_group": "P-43m", "property": "Seebeck coefficient against doping and temperature", "of": {"carriers": "holes"}, "method": {"name": "Boltzmann equation at a constant relaxation time, on r²SCAN's bands with spin–orbit coupling and without rVV10", "program": "The DFT code and BoltzTraP2 26.3.1"}, "notes": ["BoltzTraP2 interpolated the bands from 70 k-points that symmetry leaves distinct, and misses further points near the edges by about 1 meV.", "Each mass is that of one parabolic band with as many holes and the same conductivity or Seebeck coefficient.", "While one sign of carrier conducts, the coefficient depends on how the relaxation time changes with energy, and not on its length. The second set of values has scattering in proportion to the density of states, which in doped crystals missed measurements by more, nearly always falling short, and sometimes had the wrong sign.", "Doping only moves the Fermi level in the static crystal's bands, which is crude at 10²¹ per cm³. Phonon drag and polarons are left out, and whether the crystal can be so doped or so heated isn't calculated.", "The remaining notes are on the crystal's structure and ground state.", "The gap in r²SCAN+rVV10 is typically 20 to 30% too narrow, by our tests."], "caution": "Some of these results are doubtful; see the notes after them.", "values": {"net_doping_per_cm3": [1e+18, 1e+19, 1e+20, 1e+21], "seebeck_coefficient_microvolt_per_K": {"300 K": [578, 381, 196, 69], "600 K": [684, 486, 293, 131], "900 K": [748, 550, 354, 176]}, "seebeck_coefficient_with_scattering_by_density_of_states_microvolt_per_K": {"300 K": [516, 320, 141, 32], "600 K": [614, 416, 224, 72], "900 K": [673, 475, 280, 108]}, "conductivity_over_relaxation_time_1e18_per_ohm_m_s": {"300 K": [0.023, 0.23, 2.2, 20], "600 K": [0.021, 0.21, 2.1, 19], "900 K": [0.019, 0.19, 1.9, 18]}, "fermi_level_below_the_valence_band_top_eV": {"300 K": [-0.11, -0.05, 0.02, 0.16], "600 K": [-0.28, -0.16, -0.03, 0.14], "900 K": [-0.47, -0.29, -0.11, 0.11]}, "conductivity_mass_in_electron_masses": {"300 K": [1.2, 1.2, 1.3, 1.4], "600 K": [1.4, 1.4, 1.4, 1.5], "900 K": [1.5, 1.5, 1.5, 1.6]}, "seebeck_mass_in_electron_masses": {"300 K": [1.9, 1.9, 2.0, 2.4], "600 K": [2.2, 2.2, 2.2, 2.5], "900 K": [2.4, 2.4, 2.4, 2.6]}, "highest_power_factor_over_relaxation_time_1e10_W_per_m_K2_s": {"300 K": 9.8, "600 K": 32, "900 K": 56}, "doping_at_that_power_factor_per_cm3": {"300 K": 4e+20, "600 K": 1e+21, "900 K": 1e+21}, "seebeck_coefficient_at_that_power_factor_microvolt_per_K": {"300 K": 112, "600 K": 131, "900 K": 176}, "gap_of_these_bands_eV": 2.72}, "structure": {"cell": {"a": 5.857}, "sites": [["Mg", "3c", 0, 0.5, 0.5], ["Zn", "1a", 0, 0, 0], ["Se", "4e", 0.2434, 0.2434, 0.2434]], "relaxed_in": "r²SCAN+rVV10", "starting_structure": "a calculated one from the Alexandria database"}, "ground_state": {"method": "r²SCAN+rVV10", "program": "dft", "energy_above_hull_meV_per_atom": 31, "magnetic_order": "none"}, "notes_on_the_results": {"notes": ["The bands have a gap of 2.72 eV, against a gap of 2.84 eV without spin–orbit coupling.", "Within 0.3 eV of their top, the valence bands have maxima at Γ (one valley, shared by 2 bands).", "The highest power factor is sought among the dopings of 10¹⁷ to 10²¹ per cm³ that give the coefficient the carriers' own sign, and leave the Fermi level within 0.5 eV of the gap. At 600 and 900 K it is still rising at one of those limits."], "on_the_method": {"known_error": "In our only tests with gaps over 1 eV in r²SCAN, on three oxides and TiCoSb, whose gaps reach 2.2 eV, it fell short of all 14 measured coefficients, typically by a third."}}, "run_times": {"this_property": ["r²SCAN single point, 2 runs (8 atoms): 7 s (54 k-points) and 27 s (256 k-points) on 4 vCPUs.", "r²SCAN single point with band energies, 2 runs (8 atoms, 54 k-points): 4 s (bands at 2 k-points) and 9 s (bands at 19 k-points) on 4 vCPUs.", "r²SCAN+SOC single point with band energies (8 atoms, 54 k-points, bands at 19 k-points): 9 s on 16 vCPUs (AMD EPYC).", "r²SCAN+SOC single point with band energies, 2 runs (8 atoms, 54 k-points): 23 s (bands at 20 k-points) and 41 s (bands at 59 k-points) on 4 vCPUs.", "BoltzTraP2, band interpolation and Boltzmann transport (8 atoms, 24 bands, 70 irreducible k-points): 9 s on 4 vCPUs (AMD EPYC).", "BoltzTraP2, band interpolation and search for valleys (8 atoms, 24 bands, 70 irreducible k-points): 2 s on 4 vCPUs (Intel Xeon).", "Together these used 11 vCPU-minutes."]}}